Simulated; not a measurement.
{"formula": "BaTi4O9", "space_group": "Pmmn", "property": "barrier to an ion's migration", "of": {"ion": "Ba", "charge": 2, "mechanism": "interstitial", "path": "the easiest"}, "method": {"name": "r²SCAN in a supercell, on paths from nudged elastic bands in the learned potential PET-MAD", "program": "The DFT code, with UPET 0.3.1 and ASE 3.30 for the paths", "known_error": "For insulators' own interstitials we have compared only four barriers with measurements, and plain r²SCAN was 0.2 to 0.4 eV too low for F in three fluorites, and 0.06 for Ag in AgBr; the highest of those barriers is about 1.0 eV."}, "notes": ["The barrier is the least energy, above the lowest form of one isolated interstitial, at which the hops that were found join into an endless path. The energy to make the interstitial, its binding to other defects, and zero-point motion are left out.", "The supercell has 112 atoms and repeats every 9.9 Å, with the crystal's lattice held. The interstitial is made by adding Ba²⁺, against a uniform background charge, so no polaron goes with it.", "The potential's own figures and the hops' lengths come from structures that the learned potential PET-MAD relaxed and DFT didn't. The potential was trained on r²SCAN, and has no notion of charge.", "The search follows a limited number of forms and hops, and can miss a lower path.", "Fixed settings of the search for hops, unless a run says otherwise: BFGS relaxes the defect's forms to 0.015 eV/Å or for 150 steps, whichever comes first. Each hop is first relaxed halfway along, in up to 5 of the roomiest ways past the atoms in between. Only hops that may bear on a barrier, and a few more, get a band, by one of those ways. Another way gets one only if its middle lies below that band's top, so a lower way can be missed. A band starts with 5 to 9 images between its ends, and has springs of 1 eV/Å² and the improved tangent. FIRE moves it to 0.3 eV/Å or for 25 steps, and then, with its top image climbing and looser limits for the others, to 0.04 eV/Å or for 80 steps. A band that passes a resting place is split there. A top image that hasn't settled is then moved on its own, by BFGS. A hop is given up if its ends relax to other places, if over 0.12 eV/Å is left on its top image, or if an atom jumps over 2.2 Å between images. In a larger cell BFGS relaxes each form and saddle to 0.01 eV/Å or for 110 steps, with a saddle kept from moving along its band. Any band still running 120 minutes into the search is stopped, and so is any relaxation at 180 minutes.", "Fixed settings of DFT's correction of a hop: it takes up to 10 quasi-Newton steps, which start from the potential's force constants and move no atom over 0.2 Å. They end once the next is predicted to change the energy by under 0.02 eV, or 0.06 after the last that is allowed, and that change is added. A saddle whose first forces reach 0.15 eV/Å (rms) is also tested by a step off it, if any step is left.", "The remaining notes are on the crystal's structure and ground state.", "In a wide-gap oxide of Ti, V, Nb, Ta, Mo or W, the gap in r²SCAN is typically 0 to 15% below the measured edge of absorption, by our tests."], "caution": "Some of these results are doubtful; see the notes after them.", "structure": {"origin_choice": 2, "cell": {"a": 3.786, "b": 14.571, "c": 6.323}, "sites": [["Ba", "2a", 0.25, 0.25, 0.2118], ["Ti", "4e", 0.25, 0.538, 0.695], ["Ti", "4e", 0.25, 0.6284, 0.248], ["O", "2b", 0.25, 0.75, 0.1604], ["O", "4e", 0.25, 0.0104, 0.3485], ["O", "4e", 0.25, 0.0994, 0.7593], ["O", "4e", 0.25, 0.5956, 0.938], ["O", "4e", 0.25, 0.6511, 0.5431]], "relaxed_in": "r²SCAN", "starting_structure": "a calculated one from the Materials Project"}, "values": {"barrier_eV": 3.22, "path_crosses_the_crystal": "along c", "hops_calculated_in_DFT": [{"between": "two like interstitial sites", "atoms_move_by_Å": [4.29, 2.03], "saddle_above_the_lowest_form_eV": 3.22}], "neighbours_of_the_ion_that_moves_farthest": {"at_the_limiting_saddle": "4 O at 2.40 to 2.52 Å and 4 Ti at 2.83 to 3.01 Å", "nearest_other_atom_there": "O at 2.97 Å", "nearest_O_there_had_they_not_moved": "1.70 to 2.23 Å"}, "by_the_learned_potential_alone": {"barrier_without_size_correction_eV": 3.18, "energies_along_the_limiting_hop_without_size_correction_eV": [0.0, 1.15, 3.18, 2.4, 0.96, 0.17, 0.0], "limiting_hop_bows_by_Å": 0.2}}, "ground_state": {"method": "r²SCAN", "program": "dft", "energy_above_hull_meV_per_atom": 9, "magnetic_order": "none"}, "notes_on_the_results": {"notes": ["As the potential relaxes it in this supercell, without DFT, the interstitial is at (0.25, 0.25, 0.53), with 8 O at 2.57 to 2.68 Å and 4 Ti at 3.13 Å.", "For the interstitial, DFT's energy is that of a structure which the potential relaxed and DFT didn't, since DFT's forces on it were already small.", "The barrier isn't corrected for the strain between the defect and its periodic copies, which is often worth 0.1 eV. The potential's correction, from a cell of 224 atoms (12.7 Å), wasn't applied, since not every form and saddle could be followed into that cell.", "On the potential's interstitial and saddle, r²SCAN found forces of 0.07 eV/Å (rms). Relaxing the saddle in r²SCAN moved atoms by up to 0.05 Å. That took 1 step for the saddle.", "Of 2 candidate hops, the potential has a finished band for each. With no correction for the cell's size, it has the limiting hop's top at 3.18 eV. The lowest hop that this calculation left to the potential is one of 3.79 Å along a, with its top at 4.63 eV.", "By the potential alone, on structures that it relaxed and with its size corrections, joining hops into one network in the ac plane takes 1.9 eV more than its own easiest path. That path's saddle has no such correction, and can be 0.2 eV off.", "No barrier is given for all three directions, since the search in the learned potential found no path in all three directions among the hops of up to 6.3 Å that it screened. Longer hops, and paths by way of any but the lowest few resting places, weren't tried.", "The potential's own barrier is rough, as any over 3 eV is, since a potential learns few cells that are so squeezed.", "In the supercell the potential has 3.18 eV for the saddle that limits its own easiest path, and on the same structures, with no atom moved, a second potential, PET-OMat, has 3.18 eV."]}, "run_times": {"this_property": ["The learned potential PET-MAD, relaxations and nudged elastic bands for an interstitial's hops, then single points of the smaller cell in PET-OMat (113 atoms, at least 2 paths, minima and saddles relaxed again with 225 atoms): 13 min on 16 vCPUs (AMD EPYC).", "The learned potential PET-MAD, finite-difference Hessian to precondition DFT's steps, 2 runs (113 atoms): 1.9 to 2.1 min each on 4 vCPUs.", "r²SCAN single point, 3 runs (113 atoms, 1 k-point, charged cell): 48 to 49 s each on 4 vCPUs (AMD EPYC), summing to 2.4 min.", "Together these used 3.9 vCPU-hours."]}}